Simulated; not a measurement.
{"series": "Adatoms on Si(111), with one Cl on each top Si atom", "what_changes": "the adatom", "about": "These values are gathered from the members' own records, and the series may have further members that aren't given here. A pair of members is compared in the methods that have both. The methods disagree on it if two put it in opposite orders, each by more than any stated margin, and it's otherwise too close to tell if one is within that margin. Signs are counted likewise. A percentage is null where the mean size is within the margin. Agreement between methods doesn't show that they're right.", "quantities": [{"quantity": "barrier for hopping, in the easiest direction, in eV", "methods_and_checks": ["Plane-wave PAW in the DFT code. Sites and paths were searched on a learned potential that was corrected to each member's first method, and were converged in every semilocal one, while any hybrid's values are single points. A barrier for hopping is the highest saddle on the lowest route that was found from the adatom's lowest site to a copy of it, less that site's energy. On flat faces, mostly of metals, r²SCAN+rVV10's barriers have a median error of 26% against 87 measurements, which misses our mark of 20%. Only 9 of them weren't on metals."], "members": [{"member": "Na", "note": "Its own record lists a doubt.", "r²SCAN+rVV10": 0.16, "rev-vdW-DF2": 0.149, "PBEsol": 0.143, "HSE06": 0.161}, {"member": "Mg", "note": "Its own record lists a doubt, and the adatom is only metastable on the surface. A rearranged structure has an adsorption energy of -2.61 eV in r²SCAN+rVV10.", "r²SCAN+rVV10": 0.321, "rev-vdW-DF2": 0.288, "PBEsol": 0.283, "HSE06": 0.351}, {"member": "Al", "note": "Its own record lists a doubt.", "r²SCAN+rVV10": 0.143, "rev-vdW-DF2": 0.134, "PBEsol": 0.185, "HSE06": 0.143}, {"member": "Cr", "note": "Its own record lists a doubt, and the adatom is only metastable on the surface. A rearranged structure has an adsorption energy of -2.51 eV in r²SCAN+rVV10.", "r²SCAN+rVV10": 0.108, "rev-vdW-DF2": 0.109, "PBEsol": 0.165, "HSE06": 0.089}, {"member": "Cu", "note": "Its own record lists a doubt.", "r²SCAN+rVV10": 0.068, "rev-vdW-DF2": 0.108, "PBEsol": 0.094, "HSE06": 0.154}, {"member": "Zn", "note": "Its own record lists a doubt.", "r²SCAN+rVV10": 0.009, "rev-vdW-DF2": 0.007, "PBEsol": 0.007, "HSE06": 0.008}, {"member": "Ga", "note": "Its own record lists a doubt.", "r²SCAN+rVV10": 0.146, "rev-vdW-DF2": 0.136, "PBEsol": 0.17, "HSE06": 0.137}, {"member": "Ag", "note": "Its own record lists a doubt.", "r²SCAN+rVV10": 0.136, "rev-vdW-DF2": 0.114, "PBEsol": 0.132, "HSE06": 0.145}, {"member": "In", "note": "Its own record lists a doubt.", "r²SCAN+rVV10": 0.125, "rev-vdW-DF2": 0.113, "PBEsol": 0.134, "HSE06": 0.115}, {"member": "Sn", "note": "Its own record lists a doubt, and the adatom is only metastable on the surface. A rearranged structure has an adsorption energy of -1.25 eV in r²SCAN+rVV10.", "r²SCAN+rVV10": 0.443, "rev-vdW-DF2": 0.52, "PBEsol": 0.558, "HSE06": 0.51}, {"member": "Sb", "note": "Its own record lists a doubt, and the adatom is only metastable on the surface. A rearranged structure has an adsorption energy of -1.24 eV in r²SCAN+rVV10.", "r²SCAN+rVV10": 0.007, "rev-vdW-DF2": 0.008, "PBEsol": 0.007, "HSE06": 0.004}, {"member": "W", "note": "Its own record lists a doubt.", "r²SCAN+rVV10": 1.987, "rev-vdW-DF2": 1.977, "PBEsol": 1.963, "HSE06": 1.951}, {"member": "Re", "note": "Its own record lists a doubt.", "r²SCAN+rVV10": 0.857, "rev-vdW-DF2": 0.934, "PBEsol": 1.306, "HSE06": 0.727}, {"member": "Ir", "note": "Its own record lists a doubt.", "r²SCAN+rVV10": 0.387, "rev-vdW-DF2": 0.332, "PBEsol": 0.23, "HSE06": 0.435}, {"member": "Au", "note": "Its own record lists a doubt, and the adatom is only metastable on the surface.", "r²SCAN+rVV10": 0.177, "rev-vdW-DF2": 0.238, "PBEsol": 0.31, "HSE06": 0.127}, {"member": "Pb", "note": "Its own record lists a doubt.", "r²SCAN+rVV10": 0.308, "rev-vdW-DF2": 0.335, "PBEsol": 0.259, "HSE06": 0.406}, {"member": "Bi", "note": "Its own record lists a doubt, and the adatom is only metastable on the surface. A rearranged structure has an adsorption energy of -1.08 eV in r²SCAN+rVV10.", "r²SCAN+rVV10": 0.008, "rev-vdW-DF2": 0.008, "PBEsol": 0.008}], "agreement": {"margin": 0.02, "all methods": {"on_each_member's_sign": {"agree": 14, "disagree": 0, "too_close_to_tell": 3}, "on_each_pair's_order": {"agree": 101, "disagree": 14, "too_close_to_tell": 21}}, "rev-vdW-DF2 against r²SCAN+rVV10": {"on_each_member's_sign": {"agree": 14, "disagree": 0, "too_close_to_tell": 3}, "on_each_pair's_order": {"agree": 118, "disagree": 0, "too_close_to_tell": 18}, "mean_difference": 0.00706, "mean_absolute_difference_as_percent_of_the_mean_size": 8.3, "mean_absolute_difference_in_changes_between_members_as_percent_of_their_mean_size": 10.2}, "PBEsol against r²SCAN+rVV10": {"on_each_member's_sign": {"agree": 14, "disagree": 0, "too_close_to_tell": 3}, "on_each_pair's_order": {"agree": 112, "disagree": 7, "too_close_to_tell": 17}, "mean_difference": 0.0332, "mean_absolute_difference_as_percent_of_the_mean_size": 21.3, "mean_absolute_difference_in_changes_between_members_as_percent_of_their_mean_size": 28.5}, "HSE06 against r²SCAN+rVV10": {"on_each_member's_sign": {"agree": 14, "disagree": 0, "too_close_to_tell": 2}, "on_each_pair's_order": {"agree": 97, "disagree": 3, "too_close_to_tell": 20}, "mean_difference": 0.00506, "mean_absolute_difference_as_percent_of_the_mean_size": 11.1, "mean_absolute_difference_in_changes_between_members_as_percent_of_their_mean_size": 14.7}}}, {"quantity": "adsorption energy, in eV", "methods_and_checks": ["Plane-wave PAW in the DFT code. Sites and paths were searched on a learned potential that was corrected to each member's first method, and were converged in every semilocal one, while any hybrid's values are single points. An adsorption energy is from the clean slab and the free atom, and is negative where the atom binds. Against 26 measured adsorption energies of metal atoms, nearly all on metals, r²SCAN+rVV10's median error is 26% (0.53 eV; always guessing the measured median gives 15%), and it binds too strongly in 21. That misses our mark of 10%."], "members": [{"member": "Na", "note": "Its own record lists a doubt.", "r²SCAN+rVV10": -2.014, "rev-vdW-DF2": -1.847, "PBEsol": -2.039, "HSE06+D3(BJ)": -2.031}, {"member": "Mg", "note": "Its own record lists a doubt, and the adatom is only metastable on the surface. A rearranged structure has an adsorption energy of -2.61 eV in r²SCAN+rVV10.", "r²SCAN+rVV10": -0.97, "rev-vdW-DF2": -0.624, "PBEsol": -1.228, "HSE06+D3(BJ)": -0.882}, {"member": "Al", "note": "Its own record lists a doubt.", "r²SCAN+rVV10": -1.554, "rev-vdW-DF2": -1.7, "PBEsol": -1.981, "HSE06+D3(BJ)": -1.643}, {"member": "Si", "note": "Its own record lists a doubt, and the adatom is only metastable on the surface. A rearranged structure has an adsorption energy of -2.79 eV in r²SCAN+rVV10.", "r²SCAN+rVV10": -0.967, "rev-vdW-DF2": -1.324, "PBEsol": -1.702, "HSE06+D3(BJ)": -1.226}, {"member": "Ti", "note": "Its own record lists a doubt, and the adatom is only metastable on the surface. A rearranged structure has an adsorption energy of -4.52 eV in r²SCAN+rVV10.", "r²SCAN+rVV10": -3.491, "rev-vdW-DF2": -3.675, "PBEsol": -4.525, "HSE06+D3(BJ)": -3.4}, {"member": "V", "note": "Its own record lists a doubt, and the adatom is only metastable on the surface. A rearranged structure has an adsorption energy of -4.00 eV in r²SCAN+rVV10.", "r²SCAN+rVV10": -3.047, "rev-vdW-DF2": -3.142, "PBEsol": -3.972, "HSE06+D3(BJ)": -2.758}, {"member": "Cr", "note": "Its own record lists a doubt, and the adatom is only metastable on the surface. A rearranged structure has an adsorption energy of -2.51 eV in r²SCAN+rVV10.", "r²SCAN+rVV10": -1.751, "rev-vdW-DF2": -1.781, "PBEsol": -2.332, "HSE06+D3(BJ)": -1.741}, {"member": "Mn", "note": "Its own record lists a doubt, and the adatom is only metastable on the surface. A rearranged structure has an adsorption energy of -3.06 eV in r²SCAN+rVV10.", "r²SCAN+rVV10": -1.515, "rev-vdW-DF2": -1.496, "PBEsol": -2.286, "HSE06+D3(BJ)": -1.122}, {"member": "Fe", "note": "Its own record lists a doubt, and the adatom is only metastable on the surface. A rearranged structure has an adsorption energy of -3.25 eV in r²SCAN+rVV10.", "r²SCAN+rVV10": -2.877, "rev-vdW-DF2": -2.972, "PBEsol": -3.878, "HSE06+D3(BJ)": -1.766}, {"member": "Co", "note": "Its own record lists a doubt, and the adatom is only metastable on the surface. A rearranged structure has an adsorption energy of -3.29 eV in r²SCAN+rVV10.", "r²SCAN+rVV10": -3.155, "rev-vdW-DF2": -3.686, "PBEsol": -4.678, "HSE06+D3(BJ)": -1.937}, {"member": "Ni", "note": "Its own record lists a doubt, and the adatom is only metastable on the surface.", "r²SCAN+rVV10": -4.033, "rev-vdW-DF2": -4.051, "PBEsol": -4.942, "HSE06+D3(BJ)": -3.168}, {"member": "Cu", "note": "Its own record lists a doubt.", "r²SCAN+rVV10": -2.108, "rev-vdW-DF2": -1.701, "PBEsol": -2.393, "HSE06+D3(BJ)": -1.76}, {"member": "Zn", "note": "Its own record lists a doubt.", "r²SCAN+rVV10": -0.105, "rev-vdW-DF2": -0.102, "PBEsol": -0.048, "HSE06+D3(BJ)": -0.196}, {"member": "Ga", "note": "Its own record lists a doubt.", "r²SCAN+rVV10": -1.504, "rev-vdW-DF2": -1.602, "PBEsol": -1.852, "HSE06+D3(BJ)": -1.564}, {"member": "Ge", "note": "Its own record lists a doubt, and the adatom is only metastable on the surface. A rearranged structure has an adsorption energy of -2.49 eV in r²SCAN+rVV10.", "r²SCAN+rVV10": -0.959, "rev-vdW-DF2": -1.253, "PBEsol": -1.586, "HSE06+D3(BJ)": -1.096}, {"member": "Nb", "note": "Its own record lists a doubt, and the adatom is only metastable on the surface. A rearranged structure has an adsorption energy of -4.80 eV in r²SCAN+rVV10.", "r²SCAN+rVV10": -4.147, "rev-vdW-DF2": -4.636, "PBEsol": -5.425, "HSE06+D3(BJ)": -4.26}, {"member": "Mo", "note": "Its own record lists a doubt, and the adatom is only metastable on the surface. A rearranged structure has an adsorption energy of -3.57 eV in r²SCAN+rVV10.", "r²SCAN+rVV10": -3.173, "rev-vdW-DF2": -3.856, "PBEsol": -4.628, "HSE06+D3(BJ)": -3.206}, {"member": "Ru", "note": "Its own record lists a doubt, and the adatom is only metastable on the surface. A rearranged structure has an adsorption energy of -4.77 eV in r²SCAN+rVV10.", "r²SCAN+rVV10": -4.363, "rev-vdW-DF2": -4.832, "PBEsol": -5.832, "HSE06+D3(BJ)": -3.661}, {"member": "Rh", "note": "Its own record lists a doubt, and the adatom is only metastable on the surface.", "r²SCAN+rVV10": -4.731, "rev-vdW-DF2": -4.926, "PBEsol": -5.911, "HSE06+D3(BJ)": -4.257}, {"member": "Pd", "note": "Its own record lists a doubt.", "r²SCAN+rVV10": -3.581, "rev-vdW-DF2": -3.043, "PBEsol": -3.88, "HSE06+D3(BJ)": -3.098}, {"member": "Ag", "note": "Its own record lists a doubt.", "r²SCAN+rVV10": -1.087, "rev-vdW-DF2": -0.779, "PBEsol": -1.268, "HSE06+D3(BJ)": -0.98}, {"member": "In", "note": "Its own record lists a doubt.", "r²SCAN+rVV10": -1.558, "rev-vdW-DF2": -1.593, "PBEsol": -1.775, "HSE06+D3(BJ)": -1.608}, {"member": "Sn", "note": "Its own record lists a doubt, and the adatom is only metastable on the surface. A rearranged structure has an adsorption energy of -1.25 eV in r²SCAN+rVV10.", "r²SCAN+rVV10": -0.883, "rev-vdW-DF2": -1.124, "PBEsol": -1.392, "HSE06+D3(BJ)": -1.046}, {"member": "Sb", "note": "Its own record lists a doubt, and the adatom is only metastable on the surface. A rearranged structure has an adsorption energy of -1.24 eV in r²SCAN+rVV10.", "r²SCAN+rVV10": -0.141, "rev-vdW-DF2": -0.164, "PBEsol": -0.062, "HSE06+D3(BJ)": -0.214}, {"member": "W", "note": "Its own record lists a doubt.", "r²SCAN+rVV10": -4.232, "rev-vdW-DF2": -4.674, "PBEsol": -5.518, "HSE06+D3(BJ)": -4.223}, {"member": "Re", "note": "Its own record lists a doubt.", "r²SCAN+rVV10": -3.847, "rev-vdW-DF2": -3.943, "PBEsol": -5.164, "HSE06+D3(BJ)": -3.446}, {"member": "Os", "note": "Its own record lists a doubt, and the adatom is only metastable on the surface. A rearranged structure has an adsorption energy of -5.78 eV in r²SCAN+rVV10.", "r²SCAN+rVV10": -5.097, "rev-vdW-DF2": -5.329, "PBEsol": -6.308, "HSE06+D3(BJ)": -4.533}, {"member": "Ir", "note": "Its own record lists a doubt.", "r²SCAN+rVV10": -5.71, "rev-vdW-DF2": -5.787, "PBEsol": -6.843, "HSE06+D3(BJ)": -5.409}, {"member": "Pt", "note": "Its own record lists a doubt, and the adatom is only metastable on the surface.", "r²SCAN+rVV10": -4.919, "rev-vdW-DF2": -4.555, "PBEsol": -5.495, "HSE06+D3(BJ)": -4.649}, {"member": "Au", "note": "Its own record lists a doubt, and the adatom is only metastable on the surface.", "r²SCAN+rVV10": -0.96, "rev-vdW-DF2": -0.739, "PBEsol": -1.352, "HSE06+D3(BJ)": -0.636}, {"member": "Pb", "note": "Its own record lists a doubt.", "r²SCAN+rVV10": -0.908, "rev-vdW-DF2": -1.133, "PBEsol": -1.392, "HSE06+D3(BJ)": -1.075}, {"member": "Bi", "note": "Its own record lists a doubt, and the adatom is only metastable on the surface. A rearranged structure has an adsorption energy of -1.08 eV in r²SCAN+rVV10.", "r²SCAN+rVV10": -0.162, "rev-vdW-DF2": -0.183, "PBEsol": -0.077, "HSE06+D3(BJ)": -0.242}], "agreement": {"margin": 0.02, "all methods": {"on_each_member's_sign": {"agree": 32, "disagree": 0}, "on_each_pair's_order": {"agree": 443, "disagree": 40, "too_close_to_tell": 13}}, "rev-vdW-DF2 against r²SCAN+rVV10": {"on_each_member's_sign": {"agree": 32, "disagree": 0}, "on_each_pair's_order": {"agree": 463, "disagree": 19, "too_close_to_tell": 14}, "mean_difference": -0.0845, "mean_absolute_difference_as_percent_of_the_mean_size": 9.4, "mean_absolute_difference_in_changes_between_members_as_percent_of_their_mean_size": 17.3}, "PBEsol against r²SCAN+rVV10": {"on_each_member's_sign": {"agree": 32, "disagree": 0}, "on_each_pair's_order": {"agree": 459, "disagree": 24, "too_close_to_tell": 13}, "mean_difference": -0.694, "mean_absolute_difference_as_percent_of_the_mean_size": 28.5, "mean_absolute_difference_in_changes_between_members_as_percent_of_their_mean_size": 30.5}, "HSE06+D3(BJ) against r²SCAN+rVV10": {"on_each_member's_sign": {"agree": 32, "disagree": 0}, "on_each_pair's_order": {"agree": 461, "disagree": 22, "too_close_to_tell": 13}, "mean_difference": 0.21, "mean_absolute_difference_as_percent_of_the_mean_size": 11.8, "mean_absolute_difference_in_changes_between_members_as_percent_of_their_mean_size": 21.5}}}]}